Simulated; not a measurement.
{"material": "amorphous SiO₂/largely crystalline HfO₂ with an oxide layer of 75% Dy and 25% Rb", "family": "dipole layers between amorphous silica and largely crystalline hafnia", "design": {"dopant": "Rb", "codopant": "Dy", "share": 75}, "added_cations_1e14_per_cm2": {"Dy": 5.44, "Rb": 1.81}, "method": "Learned potentials made this structure. NEP89 quenched the two films, and PET-MAD relaxed them, and then, with every mass set to 25 u, melted the middle of the stack at 5000 K, held it at 3200 K for 4.5 ps, cooled it to 1400 K in 9 ps and then to 100 K, and relaxed it. r²SCAN in our DFT code at 500 eV (PAW, Γ point, dipole correction) then relaxed it for up to 12 steps, towards 0.12 eV/Å. Atoms tagged 0 stayed where the potentials put them, and those tagged 2 moved as one body. The undoped stacks' and crystalline oxides' values were calculated beforehand in our DFT code, with the same PAW files. A threshold shift is the vacuum step of a blank, which is the same stack with a layer of HfO₂, less this stack's. The learned potential is poor for open 4f shells, so it melted Y in place of Dy, and only the DFT relaxation tells the two apart. There Dy is trivalent, with its 4f electrons held in the core, so their levels are left out of the gap.", "check_against_measurements": "This method missed its check: for six elements, differences between mean shifts were 0.32 V off, where 0.25 was allowed and predicting no change gives 0.44. That supports a large change's direction, and not its size. The other quantities are unchecked. Measured with Dy alone, in other stacks: about −0.25 V from a 1 nm cap, of which an unknown share reached the interface (Van Elshocht et al., Journal of Vacuum Science and Technology B 27, 209, 2009). No measured shift was compared for Rb.", "limits": "There is no silicon channel, gate metal or fixed charge, and the layer was put at the interface by hand. The potentials have no explicit long-range electrostatics. PET-MAD's energies favour large dipoles more than r²SCAN's do, so it probably exaggerates differences between layers. The slab's free faces can set its gap. The melt's height is fixed by an assumed volume for each oxide, which the added thickness mostly repeats.", "note": "This is one small glass. Its step scatters from glass to glass by 0.6 to 1.2 V, depending on the layer, so only the mean of many is a prediction. A state's shares are as our DFT code divides it among the atoms, and another division would give other shares.", "caution": "Some of these results are doubtful; see the notes after them.", "zero_of_the_shifts": "The blank only adds HfO₂ to HfO₂, which should shift nothing, yet its vacuum step lies 0.26 ± 0.05 V from that of the stack with no layer, for an unknown cause. So the zero of these shifts is unsure by about that much, and those from the blank were mostly more negative than the measured ones.", "threshold_shift_of_all_cells_V": {"mean": -0.789, "standard_error": 0.092, "cells": 127, "mean_from_the_stack_with_no_layer": -0.521}, "r2SCAN": {"vacuum_step_hafnia_less_silica_eV": 0.242, "slab_gap_eV": 3.543, "highest_filled_state_shares": {"O": 0.95, "Si": 0.0, "Hf": 0.05, "Rb": 0.0, "Dy": 0.0}, "lowest_empty_state_shares": {"O": 0.63, "Si": 0.18, "Hf": 0.03, "Rb": 0.04, "Dy": 0.13}, "threshold_shift_V": -1.938, "largest_force_left_eV_per_angstrom": 0.106, "dopants": {"Dy": {"effective_coordination_number": 4.88, "oxygen_bond_angstrom": 2.23, "share_of_its_oxygens_on_Si": 0.36, "share_of_its_oxygens_on_Hf": 0.64}, "Rb": {"effective_coordination_number": 6.1, "oxygen_bond_angstrom": 3.032, "share_of_its_oxygens_on_Si": 0.93, "share_of_its_oxygens_on_Hf": 0.07}}, "Si_O_Si_bridges": 43, "oxygens_on_one_Si": 10, "O_O_bonds": 0}, "structure_from_the_learned_potentials": {"cell_angstrom": [10.5, 10.5, 29.0], "elements": "O O O O O Si Si O O O O O O O Si O O Si O O O Si Si Si Si O O Si O O O Si O Si O O O O O O O Si O O O Si O Si O O Si Si O O Si O Si O O Si Si O O O Si O Si O O Si O Si O O O O Hf Hf O Hf Hf O O O O O O O O Hf O O Hf Hf O Hf O Hf Hf O O O Hf O Hf Hf O Hf O Hf O O O O Hf O Hf Hf O Hf O Hf O Hf O O O O O O O O O O O O O O O Hf Hf Hf O O O Rb O O Dy Dy O O Dy Rb Dy O O O Dy Dy O O", "tags": "000100001100000111100001011101001111100100100110101111101101001110011110211212212211111222212122211111211222112122121222111211122212112221212112111111111111111111", "positions_angstrom": [[8.595, 2.858, 5.109], [7.49, 2.323, 7.419], [4.572, 2.184, 7.703], [3.428, 6.859, 14.856], [8.938, 7.068, 8.36], [7.246, 3.088, 6.01], [4.482, 1.883, 6.114], [7.182, 4.684, 6.292], [7.717, 2.884, 11.603], [3.63, 1.351, 9.681], [0.291, 10.341, 7.773], [3.583, 8.041, 5.657], [9.866, 8.601, 6.067], [5.073, 6.066, 6.221], [10.054, 2.414, 5.711], [1.624, 5.782, 12.67], [5.022, 6.236, 16.716], [4.359, 2.8, 9.191], [3.485, 4.195, 9.469], [5.875, 2.416, 5.43], [7.478, 7.368, 6.259], [3.532, 6.531, 6.261], [8.811, 2.454, 8.341], [4.27, 8.631, 11.496], [6.568, 6.095, 6.796], [8.581, 3.703, 9.302], [1.93, 9.969, 10.017], [4.495, 2.212, 13.916], [2.935, 6.519, 7.782], [3.473, 7.203, 11.254], [10.207, 0.818, 5.373], [3.209, 9.513, 6.245], [5.655, 2.027, 12.782], [0.818, 9.524, 11.078], [1.021, 0.006, 12.389], [3.086, 1.552, 13.24], [9.02, 1.16, 9.257], [2.65, 5.409, 5.447], [6.499, 6.269, 8.417], [5.846, 3.259, 9.805], [4.184, 0.282, 5.869], [2.167, 3.931, 5.988], [1.517, 5.886, 9.953], [8.343, 9.506, 7.886], [10.048, 2.59, 7.321], [7.671, 6.744, 9.477], [8.158, 1.409, 13.784], [9.527, 10.202, 8.783], [7.487, 5.461, 10.564], [0.786, 3.398, 5.285], [4.776, 7.417, 15.594], [2.436, 0.057, 13.292], [9.944, 9.566, 10.222], [4.46, 9.391, 10.076], [1.92, 6.664, 11.381], [2.064, 4.099, 7.623], [3.332, 10.23, 9.281], [3.396, 9.484, 12.544], [1.741, 9.798, 5.649], [7.312, 3.813, 10.333], [8.673, 8.107, 7.091], [3.147, 9.31, 7.847], [0.99, 7.997, 11.591], [5.731, 8.398, 12.086], [7.253, 8.979, 11.772], [3.262, 2.797, 5.584], [2.335, 5.307, 8.693], [7.544, 8.093, 10.365], [7.159, 0.133, 11.607], [7.206, 1.542, 12.511], [8.235, 8.62, 12.963], [0.245, 10.005, 6.183], [3.848, 2.647, 23.824], [7.675, 1.27, 18.267], [4.998, 0.601, 17.937], [1.406, 2.646, 23.885], [9.035, 0.833, 19.658], [2.555, 4.395, 23.459], [9.056, 7.895, 21.87], [1.076, 9.479, 18.682], [10.467, 6.145, 22.36], [9.096, 9.65, 23.821], [4.946, 6.067, 20.205], [10.276, 6.184, 20.213], [2.377, 2.331, 19.638], [7.534, 7.578, 17.847], [4.976, 1.281, 15.158], [9.096, 2.65, 23.823], [6.654, 2.647, 23.878], [2.554, 0.895, 23.458], [6.335, 0.898, 22.06], [9.786, 5.056, 18.062], [7.801, 4.397, 23.452], [3.428, 4.168, 19.736], [1.406, 9.644, 23.883], [10.469, 2.647, 22.355], [9.058, 0.904, 21.867], [1.381, 2.295, 17.722], [3.794, 0.777, 19.743], [7.768, 9.587, 19.609], [2.485, 6.061, 19.856], [2.304, 7.898, 18.143], [2.555, 7.894, 23.46], [4.598, 4.304, 18.113], [1.054, 6.183, 18.385], [5.217, 6.148, 22.35], [6.331, 4.398, 22.061], [7.802, 7.896, 23.453], [10.465, 2.703, 16.264], [3.68, 0.262, 16.259], [3.808, 0.898, 21.873], [10.286, 7.926, 18.192], [6.655, 6.148, 23.876], [3.848, 9.65, 23.83], [8.836, 7.844, 19.635], [3.806, 7.901, 21.874], [3.65, 7.87, 19.784], [7.804, 0.898, 23.45], [1.083, 0.896, 22.069], [10.47, 9.645, 22.354], [7.605, 9.873, 16.343], [8.854, 4.601, 19.777], [2.397, 0.339, 17.863], [5.217, 2.647, 22.352], [4.914, 2.55, 20.159], [1.94, 4.264, 18.172], [9.744, 2.711, 20.084], [1.081, 4.398, 22.073], [1.408, 6.145, 23.891], [3.851, 6.148, 23.827], [10.223, 9.622, 20.234], [6.656, 9.648, 23.878], [10.403, 0.681, 18.147], [5.0, 9.724, 20.294], [9.053, 4.403, 21.868], [3.804, 4.401, 21.87], [9.096, 6.146, 23.832], [7.189, 4.294, 18.724], [1.083, 7.892, 22.072], [6.515, 9.532, 18.031], [5.217, 9.648, 22.355], [6.122, 6.126, 18.557], [4.623, 8.962, 16.15], [6.333, 7.898, 22.062], [7.64, 3.245, 16.161], [0.755, 3.07, 11.926], [2.462, 9.603, 20.112], [1.31, 5.741, 16.238], [1.241, 6.997, 14.527], [9.424, 4.638, 16.059], [7.662, 6.296, 20.07], [4.21, 3.722, 14.356], [6.126, 2.708, 17.739], [5.418, 5.525, 12.715], [3.367, 4.68, 16.198], [2.237, 10.105, 14.828], [6.098, 7.317, 14.684], [9.58, 6.591, 14.943], [7.983, 8.101, 15.049], [8.628, 1.372, 15.964], [5.192, 8.022, 18.554], [2.891, 2.351, 16.461]]}, "structure_after_r2SCAN": {"cell_angstrom": [10.5, 10.5, 29.0], "elements": "O O O O O Si Si O O O O O O O Si O O Si O O O Si Si Si Si O O Si O O O Si O Si O O O O O O O Si O O O Si O Si O O Si Si O O Si O Si O O Si Si O O O Si O Si O O Si O Si O O O O Hf Hf O Hf Hf O O O O O O O O Hf O O Hf Hf O Hf O Hf Hf O O O Hf O Hf Hf O Hf O Hf O O O O Hf O Hf Hf O Hf O Hf O Hf O O O O O O O O O O O O O O O Hf Hf Hf O O O Rb O O Dy Dy O O Dy Rb Dy O O O Dy Dy O O", "tags": "000100001100000111100001011101001111100100100110101111101101001110011110211212212211111222212122211111211222112122121222111211122212112221212112111111111111111111", "positions_angstrom": [[8.595, 2.858, 5.109], [7.49, 2.323, 7.419], [4.572, 2.184, 7.703], [2.969, 6.589, 14.661], [8.938, 7.068, 8.36], [7.246, 3.088, 6.01], [4.482, 1.883, 6.114], [7.182, 4.684, 6.292], [7.601, 2.758, 11.564], [3.59, 1.305, 9.656], [0.291, 10.341, 7.773], [3.583, 8.041, 5.657], [9.866, 8.601, 6.067], [5.073, 6.066, 6.221], [10.054, 2.414, 5.711], [1.37, 5.564, 12.506], [4.592, 5.81, 16.42], [4.313, 2.773, 9.192], [3.472, 4.195, 9.474], [5.875, 2.416, 5.43], [7.478, 7.368, 6.259], [3.532, 6.531, 6.261], [8.811, 2.454, 8.341], [4.162, 8.442, 11.424], [6.568, 6.095, 6.796], [8.552, 3.68, 9.315], [1.873, 9.875, 9.978], [4.366, 1.933, 13.883], [2.935, 6.519, 7.782], [3.33, 7.034, 11.159], [10.207, 0.818, 5.373], [3.209, 9.513, 6.245], [5.548, 1.803, 12.764], [0.745, 9.401, 11.007], [0.879, -0.115, 12.3], [2.977, 1.258, 13.219], [9.034, 1.161, 9.256], [2.65, 5.409, 5.447], [6.499, 6.269, 8.417], [5.798, 3.23, 9.794], [4.184, 0.282, 5.869], [2.167, 3.931, 5.988], [1.378, 5.852, 9.84], [8.343, 9.506, 7.886], [10.048, 2.59, 7.321], [7.674, 6.694, 9.482], [8.129, 1.222, 13.626], [9.527, 10.202, 8.783], [7.442, 5.403, 10.556], [0.786, 3.398, 5.285], [4.363, 7.047, 15.359], [2.27, -0.199, 13.196], [9.875, 9.485, 10.178], [4.39, 9.294, 10.064], [1.76, 6.525, 11.307], [2.064, 4.099, 7.623], [3.292, 10.185, 9.292], [3.261, 9.263, 12.465], [1.741, 9.798, 5.649], [7.267, 3.759, 10.328], [8.673, 8.107, 7.091], [3.147, 9.31, 7.847], [0.872, 7.878, 11.534], [5.623, 8.188, 11.99], [7.134, 8.83, 11.777], [3.262, 2.797, 5.584], [2.335, 5.307, 8.693], [7.54, 8.023, 10.367], [7.034, -0.03, 11.533], [7.095, 1.37, 12.429], [8.047, 8.462, 13.012], [0.245, 10.005, 6.183], [3.288, 2.136, 23.516], [7.203, 0.861, 18.008], [4.554, 0.155, 17.736], [0.847, 2.135, 23.576], [8.534, 0.344, 19.362], [1.996, 3.885, 23.15], [8.496, 7.384, 21.562], [0.58, 9.004, 18.355], [9.908, 5.634, 22.052], [8.537, 9.14, 23.512], [4.407, 5.528, 19.902], [9.746, 5.698, 19.886], [1.86, 1.848, 19.331], [7.044, 7.09, 17.479], [4.802, 1.023, 15.163], [8.536, 2.139, 23.514], [6.095, 2.137, 23.569], [1.995, 0.385, 23.149], [5.776, 0.387, 21.751], [9.309, 4.528, 17.76], [7.242, 3.886, 23.143], [2.943, 3.693, 19.446], [0.846, 9.133, 23.575], [9.909, 2.136, 22.046], [8.499, 0.393, 21.558], [0.95, 1.83, 17.416], [3.279, 0.302, 19.478], [7.263, 9.094, 19.296], [1.958, 5.578, 19.566], [1.809, 7.41, 17.829], [1.995, 7.384, 23.152], [4.139, 3.86, 17.825], [0.547, 5.692, 18.107], [4.658, 5.637, 22.042], [5.772, 3.887, 21.752], [7.243, 7.386, 23.144], [10.11, 2.271, 15.913], [3.334, -0.079, 16.07], [3.248, 0.387, 21.564], [9.786, 7.447, 17.841], [6.096, 5.637, 23.567], [3.289, 9.139, 23.521], [8.334, 7.356, 19.312], [3.247, 7.391, 21.565], [3.134, 7.382, 19.487], [7.245, 0.387, 23.141], [0.524, 0.386, 21.76], [9.911, 9.134, 22.045], [7.182, 9.444, 16.135], [8.341, 4.088, 19.463], [1.935, -0.132, 17.549], [4.658, 2.136, 22.043], [4.374, 2.072, 19.874], [1.479, 3.793, 17.865], [9.255, 2.21, 19.79], [0.522, 3.887, 21.764], [0.848, 5.634, 23.582], [3.291, 5.637, 23.518], [9.714, 9.118, 19.895], [6.096, 9.138, 23.57], [9.9, 0.221, 17.791], [4.453, 9.22, 19.986], [8.493, 3.893, 21.559], [3.244, 3.891, 21.562], [8.537, 5.636, 23.523], [6.689, 3.775, 18.429], [0.524, 7.381, 21.763], [5.992, 9.026, 17.749], [4.657, 9.138, 22.046], [5.625, 5.599, 18.277], [4.305, 8.585, 15.979], [5.774, 7.388, 21.753], [7.261, 2.78, 15.913], [0.121, 2.694, 12.552], [1.928, 9.114, 19.793], [0.85, 5.274, 15.946], [0.78, 6.648, 14.361], [8.985, 4.156, 15.746], [7.155, 5.81, 19.728], [4.012, 3.437, 14.27], [5.639, 2.233, 17.344], [5.059, 5.164, 12.49], [2.932, 4.316, 15.98], [1.937, 9.751, 14.662], [5.667, 6.951, 14.42], [9.142, 6.11, 14.664], [7.569, 7.614, 14.986], [8.281, 0.901, 15.843], [4.726, 7.495, 18.326], [2.519, 1.922, 16.209]]}, "notes_on_the_results": {"known_limit": "Where our DFT code holds a lanthanide's 4f shell in the core, it uses pslibrary's PAW files with an added f projector. That projector was set by agreement with VASP, so a repeat in VASP isn't wholly independent. "}, "run_times": ["melt and quench of 2 cells with the learned potential PET-MAD, 64 runs (162 atoms): 2,013 to 7,165 s each on 4 vCPUs (AMD EPYC, Intel Xeon).", "r²SCAN relaxation in our DFT code, 127 runs (162 atoms): 134 to 1,082 s each on 16 vCPUs (AMD EPYC, Intel Xeon).", "HSE06 single point in our DFT code, 4 runs (162 atoms): 441 to 840 s each on 16 vCPUs (AMD EPYC, Intel Xeon)."]}